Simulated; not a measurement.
{"formula": "Hf2Fe2Co5", "space_group": "Fmmm", "property": "magnetic ground state among collinear orders", "method": {"name": "r²SCAN", "program": "dft", "known_error": "On metals of V to Ni other than oxides and halides in our tests, it told rightly whether a magnet has a net moment or is an antiferromagnet in 82 of 96, made strong magnets' net moments 14% too large on average, and gave moments to 13 of 22 that have no magnetic order. Its competing phases and elements may have used any of our builds. Put on one zero, their energies agreed within 0.13 meV per atom in nine of ten, but about one magnetic run in fifty ended in another state."}, "notes": ["The moments are spins alone, and a site's is that within a sphere whose radius is about 0.4 of its atom's shortest bond.", "A label such as Co1 counts that element's sites, in the structure's order.", "The values with spin–orbit coupling rest on a further run, with no atom moved and the spins started along c. All the others leave it out.", "Moments that are too large can reverse the polarisation's sign, as they do in iron.", "r²SCAN puts the magnetic metals Cr, Fe and Co too low in energy beside many of their compounds, so one that has been made can seem unstable, most of all where that element is among its competing phases.", "In our tests r²SCAN made most magnetic metals' net moments too large, a few by over half. A weak moment can be several times too large, and even a large one may not be real."], "caution": "Some of these results are doubtful; see the notes after them.", "structure": {"cell": {"a": 4.612, "b": 8.494, "c": 12.046}, "sites": [["Hf", "8i", 0, 0, 0.3627], ["Fe", "8e", 0.25, 0.25, 0], ["Co", "4a", 0, 0, 0], ["Co", "16m", 0, 0.168, 0.173]], "relaxed_in": "r²SCAN", "starting_structure": "a calculated one, made by putting other elements into a structure from the Materials Project or the Crystallography Open Database and relaxing it with the learned potential PET-OMat"}, "values": {"magnetic_order": "ferromagnetic", "kind_of_order_is_decided_in_this_method": true, "net_moment_μB_per_formula_unit": 11.41, "magnetisation_T": 1.13, "site_moments_μB": {"Hf": -0.33, "Fe": 2.59, "Co1": 1.57, "Co2": 1.69}, "spin_polarisation_at_fermi_level_percent": -38, "with_spin_orbit": {"sizes_of_spin_moments_μB": {"Hf": 0.32, "Fe": 2.59, "Co": {"from": 1.57, "to": 1.69}}, "net_spin_moment_μB_per_formula_unit": 11.44}, "without_it_on_the_same_k_points": {"sizes_of_spin_moments_μB": {"Hf": 0.32, "Fe": 2.6, "Co": {"from": 1.57, "to": 1.7}}, "net_spin_moment_μB_per_formula_unit": 11.44}, "list_of_orders": [{"order": "parallel spins", "energy_meV_per_magnetic_atom": 0}, {"order": "spins opposed in none of the Fe–Fe pairs at 2.31 Å, all of the Co2–Co2 pairs at 2.32 Å, none of the Co1–Fe pairs at 2.42 Å and none of the Co2–Fe pairs at 2.48 Å", "energy_meV_per_magnetic_atom": 82}, {"order": "spins opposed in none of the Fe–Fe pairs at 2.31 Å, none of the Co2–Co2 pairs at 2.32 Å, none of the Co1–Fe pairs at 2.42 Å and all of the Co2–Fe pairs at 2.48 Å (1.0 to 1.4 μB on Co)", "energy_meV_per_magnetic_atom": 146}, {"order": "spins opposed in all of the Fe–Fe pairs at 2.31 Å, none of the Co2–Co2 pairs at 2.32 Å, half of the Co1–Fe pairs at 2.42 Å and half of the Co2–Fe pairs at 2.48 Å", "energy_meV_per_magnetic_atom": 221}]}, "ground_state": {"method": "r²SCAN", "program": "dft", "energy_above_hull_meV_per_atom": 93}, "notes_on_the_results": {"notes": ["By their coarse meshes of k-points, the list's energies can be several meV off.", "The polarisation is averaged over about 0.1 eV, and is negative since it favours the minority spin.", "The crystal's relaxation began in space group C2/m with 9 atoms in the primitive cell, and ended within 0.03 Å of the higher symmetry of space group Fmmm.", "The opposed moments on Hf are too small to count in the order's name, and over 0.5 μB they would make it ferrimagnetic.", "This is the lowest state found from 16 collinear starts. The list's distances and energies, per Fe or Co atom, are from rougher runs with fewer k-points, on the structure relaxed from parallel spins. With the two compared states relaxed and with the full k-points, the best other state lies 74 meV per Fe or Co atom higher. The list leaves out further states, from +206 up."]}}